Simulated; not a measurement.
{"formula": "RhSnSbO6", "space_group": "P4_2nm", "property": "Bader charges", "method": {"name": "r²SCAN, with Bader's analysis of the density", "program": "our DFT code", "known_error": "In our tests on over 100 crystals, our DFT code's and VASP's mean charges of an element differed by 0.01 e in the median, and by about 0.3 e at most, in perchlorates, where our DFT code's match a calculation with all the electrons."}, "notes": ["A Bader charge is not an oxidation state: in a salt it's usually smaller, and in an alloy it also counts how the atoms share the space.", "Our own script averages the atoms' charges, and gives any maximum of the density on a bond between two like atoms of a non-metal or metalloid to those atoms.", "The values leave out spin–orbit coupling.", "The remaining notes are on the crystal's structure and ground state.", "In our tests on compounds of Rh, Ir, Pd, Pt or Au with oxygen or a halogen, the gap in r²SCAN was typically 30 to 50% narrower than HSE06's, which may itself be too wide."], "structure": {"cell": {"a": 4.673, "c": 9.451}, "sites": [["Rh", "2a", 0, 0, 0], ["Sn", "2a", 0, 0, 0.3331], ["Sb", "2a", 0, 0, 0.6657], ["O", "4c", 0.1891, 0.1891, 0.8299], ["O", "4c", 0.193, 0.193, 0.5037], ["O", "4c", 0.1972, 0.1972, 0.1659]], "relaxed_in": "r²SCAN", "starting_structure": "a calculated one from the Alexandria database"}, "values": {"mean_charges_e": {"Rh": 1.48, "Sn": 2.62, "Sb": 3.07, "O": -1.2}, "mean_basin_volumes_Å3": {"Rh": 11.9, "Sn": 9.8, "Sb": 9.2, "O": 12.1}}, "ground_state": {"method": "r²SCAN", "program": "our DFT code", "energy_above_hull_meV_per_atom": 2, "magnetic_order": "none"}, "run_times": {"this_property": ["Our DFT code, r²SCAN single point with Bader charges (18 atoms, 192 k-points): 30 s on 4 vCPUs (AMD EPYC)."]}}